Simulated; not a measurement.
{"formula": "GdY2Pd3In3", "space_group": "Amm2", "property": "Mössbauer parameters", "of": {"nucleus": "155Gd"}, "method": {"name": "r²SCAN", "program": "dft", "known_error": "In our tests its isomer shifts missed 17 measured ones by 0.02 mm/s on average, of a range of 0.7."}, "notes": ["The parameters are for atoms at rest. Velocities are for the γ ray of 86.5 keV. The coupling is eQVzz, for the ground level's tabulated quadrupole moment Q of +1270 mb (Stone, IAEA, INDC(NDS)-0833, 2021).", "The isomer shift is against a source in SmPd₃, from the density at the nucleus by a straight line that is fitted to the measured shifts of 17 sites. Thirteen of those sites are in closely related silicides, and none is in an oxide. In our tests on three metals, Vzz was 0.4 to 1.6 times the measured one.", "Spin–orbit coupling is left out, which can move the gradients at and beside Gd and In. In our tests it moved some heavy elements' by next to nothing, and Bi's in Bi₂Se₃ by over half.", "The gradients are those of the magnetic state, whose order, uneven filling of the orbitals or slight distortion can give a site a gradient or an asymmetry that the structure's symmetry forbids.", "The remaining notes are on the crystal's structure and ground state.", "r²SCAN can choose the wrong magnetic order in a metal."], "caution": "The crystal's structure or ground state is in some doubt; see the notes after the results.", "values": {"sites": {"Gd": {"isomer_shift_mm_per_s": 0.34, "quadrupole_coupling_mm_per_s": 1.3, "Vzz_1e21_V_per_m2": 2.96, "asymmetry": 0.52, "Vzz_axis": "along c (towards a neighbouring Pd)"}}}, "structure": {"cell": {"a": 3.854, "b": 13.307, "c": 7.688}, "sites": [["Gd", "2a", 0, 0, 0], ["Y", "4d", 0, 0.204, 0.386], ["Pd", "2a", 0, 0, 0.5923], ["Pd", "4e", 0.5, 0.1665, 0.0907], ["In", "2b", 0.5, 0, 0.335], ["In", "4e", 0.5, 0.1298, 0.7186]], "relaxed_in": "r²SCAN", "starting_structure": "a calculated one from the Open Quantum Materials Database"}, "ground_state": {"method": "r²SCAN", "program": "dft", "energy_above_hull_meV_per_atom": 0, "magnetic_order": "ferromagnetic", "kind_of_order_is_decided_in_this_method": false}, "notes_on_the_results": {"notes": ["No hyperfine field is given, since in our tests at Eu and Gd its contact part was 3 to 8 times the whole measured field.", "The remaining notes are on the crystal's structure and ground state.", "The magnetic order is undecided, since the lowest states are too close to rank with confidence."]}, "run_times": {"this_property": ["r²SCAN single point with electric field gradients, 2 runs (9 atoms, spin-polarised): 3.7 min (1,056 k-points) and 5.3 min (2,048 k-points) on 16 vCPUs (Intel Xeon)."]}}